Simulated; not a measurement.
{"formula": "ScBe3As3", "space_group": "R-3", "property": "orbital make-up of the electronic states", "method": {"name": "r²SCAN, with Löwdin's projections of the states", "program": "our DFT code", "known_error": "In our tests on 61 crystals, our DFT code and VASP agreed within 0.05 eV on a centre and 1 point on a share nine times in ten, but another choice of orbitals often changes a share by 10 to 60% of itself, and typically moves a centre by 0.1 eV, or by 0.3 for an early metal's d and 0.7 for a metal's p."}, "notes": ["Our DFT code projects the states on free atoms' orbitals, made orthogonal by Löwdin's method, and our own script averages over energy, so counts and shares are approximate.", "A shell's centre is the mean energy of the middle 80% of its filled states, over all its element's atoms, and its marks are the means around their 10% and 90% points. Its count includes its share of the bonds, so a formally empty shell has one too.", "Energies are from the valence-band top, and states are counted down to −17 eV. A shell may have gaps between its marks, so its centre is a mean and needn't be a level. Weight in a distant band can pull a mark far out, and the centre too.", "The shares of the highest filled and the lowest empty state are means over any states that are degenerate with them. Those within 0.3 eV can differ, since a flatter band nearby can outweigh that state.", "The rest of the states lies in shells that aren't named, such as most elements' outer s, or in no orbital, as between the atoms. Most metals' empty p shells aren't projected on, so their neighbours' counts and shares take in part of that weight.", "The d shell of Sc is wide enough to take in part of the neighbours' states, so its weight in the filled states can be too high."], "caution": "The crystal's structure or ground state is in some doubt; see the notes after the results.", "structure": {"cell": {"a": 6.52, "c": 18.899}, "sites": [["Sc", "6c", 0, 0, 0.1662], ["Be", "18f", -0.0005, 0.3295, 0.9571], ["As", "18f", 0.0016, 0.3319, 0.4133]], "relaxed_in": "r²SCAN", "starting_structure": "a calculated one from the Alexandria database"}, "values": {"filled_shells": {"Sc 3d": {"electrons_per_atom": 1.7, "centre_eV": -3.32, "lower_mark_eV": null, "upper_mark_eV": -1.5}, "As 4s": {"electrons_per_atom": 1.3, "centre_eV": -11.6, "lower_mark_eV": -12.8, "upper_mark_eV": -7.3}, "As 4p": {"electrons_per_atom": 3.7, "centre_eV": -3.56, "lower_mark_eV": -5.9, "upper_mark_eV": -1.5}}, "shares_within_0.3_eV_of_the_valence_band_top_percent": {"As 4p": 85, "Sc 3d": 6, "the rest": 9}, "shares_within_0.3_eV_of_the_conduction_band_bottom_percent": {"Sc 3d": 69, "As 4p": 8, "As 4s": 1, "the rest": 21}, "shares_of_the_highest_filled_state_percent": {"As 4p": 92, "the rest": 8}, "shares_of_the_lowest_empty_state_percent": {"Sc 3d": 72, "As 4p": 6, "the rest": 21}}, "ground_state": {"method": "r²SCAN", "program": "our DFT code", "energy_above_hull_meV_per_atom": 0, "magnetic_order": "none"}, "notes_on_the_results": {"notes": ["Part of Sc 3d lies far down, among the s bands, which pull its lower mark down to −7.9 eV, so that isn't given as a value.", "The remaining notes are on the crystal's structure and ground state.", "In r²SCAN, a gap as narrow as this crystal's is often half the real one, or less."]}, "run_times": {"this_property": ["Our DFT code, r²SCAN single point with density of states (14 atoms, 6×6×6 k-mesh, 10×10×10 k-mesh for the density of states): 29 s on 16 vCPUs (Intel Xeon)."]}}